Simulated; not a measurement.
{"material": "amorphous SiO₂/largely crystalline HfO₂ with an oxide layer of 75% Po and 25% La", "family": "dipole layers between amorphous silica and largely crystalline hafnia", "design": {"dopant": "La", "codopant": "Po", "share": 75}, "added_cations_1e14_per_cm2": {"La": 1.81, "Po": 5.44}, "method": "Learned potentials made this structure. NEP89 quenched the two films, and PET-MAD relaxed them, and then, with every mass set to 25 u, melted the middle of the stack at 5000 K, held it at 3200 K for 4.5 ps, cooled it to 1400 K in 9 ps and then to 100 K, and relaxed it. r²SCAN at 500 eV (PAW, Γ point, dipole correction) then relaxed it for up to 12 steps, towards 0.12 eV/Å. Atoms tagged 0 stayed where the potentials put them, and those tagged 2 moved as one body. The undoped stacks' and crystalline oxides' values were calculated beforehand in the DFT code, with the same PAW files. A threshold shift is the vacuum step of a blank, which is the same stack with a layer of HfO₂, less this stack's.", "check_against_measurements": "This method missed its check: for six elements, differences between mean shifts were 0.32 V off, where 0.25 was allowed and predicting no change gives 0.44. That supports a large change's direction, and not its size. The other quantities are unchecked. No measured shift was compared for Po.", "limits": "There is no silicon channel, gate metal or fixed charge, and the layer was put at the interface by hand. The potentials have no explicit long-range electrostatics. PET-MAD's energies favour large dipoles more than r²SCAN's do, so it probably exaggerates differences between layers. The slab's free faces can set its gap. The melt's height is fixed by an assumed volume for each oxide, which the added thickness mostly repeats.", "note": "This is one small glass. Its step scatters from glass to glass by 0.6 to 1.2 V, depending on the layer, so only the mean of many is a prediction. A state's shares are as the DFT code divides it among the atoms, and another division would give other shares.", "zero_of_the_shifts": "The blank only adds HfO₂ to HfO₂, which should shift nothing, yet its vacuum step lies 0.26 ± 0.05 V from that of the stack with no layer, for an unknown cause. So the zero of these shifts is unsure by about that much, and those from the blank were mostly more negative than the measured ones.", "threshold_shift_of_all_cells_V": {"mean": -0.697, "standard_error": 0.066, "cells": 127, "mean_from_the_stack_with_no_layer": -0.438}, "r2SCAN": {"vacuum_step_hafnia_less_silica_eV": -0.705, "slab_gap_eV": 3.512, "highest_filled_state_shares": {"Si": 0.0, "O": 0.95, "Hf": 0.05, "Po": 0.0, "La": 0.0}, "lowest_empty_state_shares": {"Si": 0.02, "O": 0.47, "Hf": 0.05, "Po": 0.45, "La": 0.01}, "threshold_shift_V": -1.136, "largest_force_left_eV_per_angstrom": 0.275, "dopants": {"La": {"effective_coordination_number": 6.14, "oxygen_bond_angstrom": 2.451, "share_of_its_oxygens_on_Si": 0.73, "share_of_its_oxygens_on_Hf": 0.09}, "Po": {"effective_coordination_number": 3.89, "oxygen_bond_angstrom": 2.103, "share_of_its_oxygens_on_Si": 0.43, "share_of_its_oxygens_on_Hf": 0.48}}, "Si_O_Si_bridges": 39, "oxygens_on_one_Si": 18, "O_O_bonds": 0}, "structure_from_the_learned_potentials": {"cell_angstrom": [10.5, 10.5, 30.0], "elements": "Si O O O O Si Si O O O Si O Si O O Si Si O Si Si O O O O O O O Si O O Si O O O O O O O Si O Si Si O O Si O Si O O O O Si O O O O Si O O O Si O O Si O O Si O O Si Si Si O O O O Hf O O Hf Hf O O O O O Hf O O O O O Hf O O O Hf O O O O O O Hf O O Hf Hf Hf O O O O O Hf O O Hf Hf Hf O O Hf O O Hf O O O O Hf Hf O O Hf O Hf O Hf Hf O Hf Hf O O Po Po O O O O Po O Po O O O O O La Po La O O O Po O", "tags": "11111010010010001101010101001101001111001001101010010010000111100101101111211121121112111212112221221111212212122111111222222121212211222212222211111111111111111111111", "positions_angstrom": [[8.7, 1.037, 17.06], [5.996, 6.697, 11.661], [2.201, 9.858, 12.468], [7.522, 9.689, 12.546], [5.929, 7.27, 16.051], [1.683, 9.349, 6.149], [9.177, 6.865, 9.849], [3.358, 4.165, 8.744], [4.925, 0.256, 5.906], [8.51, 8.174, 10.532], [9.61, 0.079, 6.333], [5.833, 0.377, 8.373], [4.134, 2.3, 11.645], [0.012, 7.313, 9.025], [5.95, 8.423, 5.577], [5.747, 9.278, 8.643], [8.636, 2.121, 10.215], [2.761, 2.672, 12.436], [7.364, 8.308, 6.421], [5.702, 8.321, 17.199], [2.105, 6.207, 7.992], [9.994, 3.1, 10.266], [8.967, 1.576, 6.155], [5.1, 3.527, 12.093], [4.511, 8.769, 7.698], [5.348, 8.695, 10.1], [7.072, 8.589, 8.004], [4.584, 9.181, 6.103], [8.745, 0.495, 10.518], [0.545, 1.35, 12.362], [1.116, 0.447, 8.454], [4.845, 0.949, 12.268], [8.209, 4.13, 6.845], [3.106, 8.949, 5.426], [9.46, 2.455, 16.593], [0.459, 3.967, 12.521], [9.56, 4.978, 15.748], [3.686, 8.482, 14.474], [8.014, 2.541, 7.077], [8.266, 6.064, 8.745], [8.516, 3.67, 15.899], [0.682, 6.831, 7.62], [0.907, 7.991, 6.542], [10.172, 9.458, 11.975], [4.749, 7.369, 10.901], [1.533, 2.036, 8.439], [8.637, 9.602, 11.38], [8.243, 2.182, 8.649], [1.464, 5.029, 10.304], [2.145, 10.183, 7.461], [6.48, 2.259, 6.669], [0.94, 10.444, 11.647], [10.131, 0.107, 7.89], [10.202, 5.732, 6.964], [5.684, 5.402, 14.138], [7.892, 6.78, 6.252], [8.597, 5.654, 7.196], [3.987, 2.076, 7.479], [8.492, 9.428, 6.013], [9.516, 5.678, 10.983], [0.124, 4.416, 10.994], [3.846, 6.4, 9.955], [7.607, 2.747, 11.255], [5.31, 1.259, 7.11], [0.48, 10.253, 5.455], [3.68, 2.025, 10.103], [3.064, 2.584, 8.677], [1.199, 0.006, 10.034], [5.809, 10.381, 14.901], [2.675, 5.5, 9.312], [2.684, 8.468, 13.197], [1.269, 2.635, 13.068], [6.782, 9.536, 17.221], [0.131, 0.107, 20.848], [1.959, 9.304, 22.761], [2.133, 5.34, 18.993], [7.177, 9.403, 19.38], [3.721, 5.465, 21.048], [8.958, 9.304, 22.759], [5.199, 1.569, 20.368], [2.194, 6.815, 20.416], [3.71, 8.978, 24.573], [3.641, 0.302, 20.973], [5.93, 7.768, 18.698], [1.426, 0.501, 18.658], [1.955, 1.331, 22.559], [0.259, 4.283, 19.226], [0.124, 5.388, 20.92], [0.358, 2.675, 20.534], [5.458, 4.052, 22.759], [5.44, 2.702, 18.427], [8.959, 4.056, 22.762], [5.374, 6.673, 20.437], [9.49, 10.342, 16.345], [3.708, 1.285, 24.513], [0.207, 6.537, 24.524], [3.71, 10.417, 23.043], [7.33, 5.395, 20.636], [7.209, 6.536, 24.519], [1.96, 4.056, 22.758], [3.81, 7.891, 20.387], [3.45, 2.678, 20.032], [5.547, 0.22, 18.963], [3.645, 3.955, 18.343], [0.211, 3.726, 24.572], [8.803, 0.623, 18.69], [5.458, 7.832, 24.149], [0.208, 10.419, 23.044], [6.948, 4.038, 19.008], [7.207, 3.726, 24.574], [7.364, 0.189, 20.923], [0.208, 8.98, 24.572], [8.956, 1.332, 22.562], [7.938, 3.347, 14.432], [5.396, 0.793, 16.965], [1.604, 9.686, 15.934], [5.186, 2.393, 14.934], [8.888, 1.755, 20.466], [8.993, 6.856, 20.439], [8.958, 7.832, 24.15], [8.96, 6.583, 22.565], [3.71, 6.536, 24.521], [5.458, 2.58, 24.149], [5.456, 1.331, 22.563], [0.208, 1.286, 24.516], [1.946, 1.372, 20.443], [7.207, 8.977, 24.574], [3.689, 7.819, 12.07], [5.456, 6.579, 22.566], [7.205, 7.933, 20.784], [8.959, 2.581, 24.148], [1.958, 7.833, 24.153], [7.215, 1.525, 16.695], [8.939, 8.444, 18.944], [0.209, 5.171, 23.05], [5.46, 9.302, 22.757], [3.709, 5.17, 23.048], [7.209, 1.285, 24.52], [0.24, 9.349, 19.192], [7.209, 5.168, 23.047], [1.957, 6.583, 22.568], [1.959, 2.581, 24.145], [7.21, 10.419, 23.046], [3.708, 3.727, 24.573], [1.335, 7.74, 13.761], [8.707, 6.579, 16.663], [1.51, 1.548, 16.668], [3.503, 1.671, 17.001], [8.502, 7.648, 14.67], [8.916, 3.344, 19.161], [6.976, 2.644, 20.541], [6.428, 1.271, 13.582], [7.506, 4.353, 17.025], [2.565, 8.045, 16.533], [3.88, 4.582, 16.472], [1.449, 2.638, 14.658], [5.209, 5.191, 18.979], [1.775, 8.188, 18.52], [9.512, 5.871, 18.641], [6.038, 8.026, 13.885], [4.17, 4.149, 14.514], [7.164, 4.65, 12.443], [4.282, 9.186, 17.065], [0.033, 7.636, 16.338], [0.345, 7.919, 20.606], [10.2, 8.927, 14.734], [1.564, 3.211, 17.931]]}, "structure_after_r2SCAN": {"cell_angstrom": [10.5, 10.5, 30.0], "elements": "Si O O O O Si Si O O O Si O Si O O Si Si O Si Si O O O O O O O Si O O Si O O O O O O O Si O Si Si O O Si O Si O O O O Si O O O O Si O O O Si O O Si O O Si O O Si Si Si O O O O Hf O O Hf Hf O O O O O Hf O O O O O Hf O O O Hf O O O O O O Hf O O Hf Hf Hf O O O O O Hf O O Hf Hf Hf O O Hf O O Hf O O O O Hf Hf O O Hf O Hf O Hf Hf O Hf Hf O O Po Po O O O O Po O Po O O O O O La Po La O O O Po O", "tags": "11111010010010001101010101001101001111001001101010010010000111100101101111211121121112111212112221221111212212122111111222222121212211222212222211111111111111111111111", "positions_angstrom": [[8.731, 1.094, 16.694], [6.057, 6.723, 11.52], [2.261, 9.863, 12.404], [7.588, 9.784, 12.451], [5.909, 7.297, 15.845], [1.683, 9.349, 6.149], [9.174, 6.885, 9.831], [3.358, 4.165, 8.744], [4.925, 0.256, 5.906], [8.522, 8.21, 10.49], [9.61, 0.079, 6.333], [5.833, 0.377, 8.373], [4.2, 2.362, 11.549], [0.012, 7.313, 9.025], [5.95, 8.423, 5.577], [5.747, 9.278, 8.643], [8.666, 2.126, 10.196], [2.823, 2.721, 12.341], [7.364, 8.308, 6.421], [5.701, 8.403, 16.939], [2.105, 6.207, 7.992], [9.981, 3.16, 10.233], [8.967, 1.576, 6.155], [5.114, 3.64, 11.892], [4.511, 8.769, 7.698], [5.339, 8.742, 10.1], [7.072, 8.589, 8.004], [4.584, 9.181, 6.103], [8.881, 0.508, 10.437], [0.613, 1.367, 12.321], [1.116, 0.447, 8.454], [4.964, 1.041, 12.143], [8.209, 4.13, 6.845], [3.106, 8.949, 5.426], [9.514, 2.51, 16.278], [0.492, 3.998, 12.474], [9.587, 5.042, 15.481], [3.703, 8.51, 14.372], [8.014, 2.541, 7.077], [8.266, 6.064, 8.745], [8.568, 3.723, 15.61], [0.682, 6.831, 7.62], [0.907, 7.991, 6.542], [10.231, 9.464, 11.922], [4.772, 7.373, 10.82], [1.533, 2.036, 8.439], [8.708, 9.641, 11.304], [8.243, 2.182, 8.649], [1.459, 5.069, 10.296], [2.145, 10.183, 7.461], [6.48, 2.259, 6.669], [0.998, 10.459, 11.607], [10.131, 0.107, 7.89], [10.202, 5.732, 6.964], [5.765, 5.442, 14.01], [7.892, 6.78, 6.252], [8.597, 5.654, 7.196], [3.987, 2.076, 7.479], [8.492, 9.428, 6.013], [9.512, 5.715, 10.981], [0.121, 4.457, 10.971], [3.861, 6.41, 9.9], [7.624, 2.652, 11.271], [5.31, 1.259, 7.11], [0.48, 10.253, 5.455], [3.691, 1.985, 10.054], [3.064, 2.584, 8.677], [1.248, -0.013, 10.008], [5.781, 10.431, 14.672], [2.675, 5.5, 9.312], [2.715, 8.45, 13.095], [1.342, 2.683, 12.975], [6.82, 9.58, 16.894], [0.137, 0.203, 20.511], [1.994, 9.363, 22.4], [2.042, 5.545, 18.606], [7.237, 9.478, 19.041], [3.738, 5.462, 20.567], [8.992, 9.363, 22.398], [5.233, 1.656, 20.028], [2.178, 6.948, 20.097], [3.744, 9.037, 24.212], [3.675, 0.391, 20.598], [5.95, 7.9, 18.441], [1.475, 0.527, 18.366], [1.99, 1.39, 22.198], [0.264, 4.332, 18.895], [0.159, 5.463, 20.559], [0.384, 2.762, 20.212], [5.493, 4.111, 22.398], [5.416, 2.84, 18.179], [8.994, 4.115, 22.402], [5.423, 6.804, 20.127], [9.404, 10.442, 15.81], [3.743, 1.344, 24.152], [0.242, 6.596, 24.163], [3.745, 10.476, 22.682], [7.372, 5.449, 20.35], [7.244, 6.595, 24.158], [1.994, 4.115, 22.397], [3.828, 7.974, 20.144], [3.472, 2.794, 19.77], [5.626, 0.322, 18.63], [3.696, 4.296, 18.343], [0.246, 3.785, 24.212], [8.92, 0.638, 18.3], [5.493, 7.89, 23.788], [0.242, 10.478, 22.683], [7.014, 4.094, 18.714], [7.242, 3.785, 24.214], [7.453, 0.252, 20.562], [0.242, 9.038, 24.211], [8.991, 1.391, 22.202], [7.999, 3.386, 14.149], [5.404, 0.862, 16.629], [1.533, 9.674, 15.715], [5.287, 2.506, 14.739], [8.946, 1.793, 20.13], [9.005, 6.923, 20.12], [8.992, 7.891, 23.789], [8.994, 6.642, 22.204], [3.745, 6.595, 24.16], [5.493, 2.639, 23.788], [5.491, 1.39, 22.202], [0.243, 1.345, 24.155], [1.981, 1.467, 20.108], [7.241, 9.036, 24.213], [3.751, 7.799, 12.011], [5.491, 6.638, 22.205], [7.253, 8.018, 20.473], [8.993, 2.64, 23.788], [1.992, 7.892, 23.792], [7.248, 1.606, 16.378], [8.97, 8.48, 18.594], [0.244, 5.23, 22.689], [5.494, 9.361, 22.396], [3.744, 5.228, 22.687], [7.244, 1.344, 24.159], [0.246, 9.424, 18.897], [7.244, 5.227, 22.686], [1.992, 6.642, 22.207], [1.993, 2.64, 23.784], [7.244, 10.478, 22.685], [3.743, 3.786, 24.212], [1.386, 7.674, 13.601], [8.639, 6.586, 16.397], [1.556, 1.61, 16.438], [3.514, 1.463, 16.514], [8.471, 7.624, 14.398], [8.956, 3.35, 18.792], [7.036, 2.697, 20.22], [6.529, 1.317, 13.43], [7.516, 4.386, 16.702], [2.582, 8.1, 16.318], [3.876, 4.634, 16.36], [1.547, 2.739, 14.549], [5.385, 5.391, 18.616], [1.81, 8.284, 18.288], [9.424, 5.883, 18.326], [6.073, 8.091, 13.702], [4.239, 4.235, 14.436], [7.161, 4.704, 12.26], [4.266, 9.214, 16.867], [-0.046, 7.64, 16.17], [0.328, 8.013, 20.326], [10.205, 8.855, 14.539], [1.66, 3.227, 17.721]]}, "run_times": ["melt and quench of 2 cells with the learned potential PET-MAD, 64 runs (167 atoms): 2,121 to 5,614 s each on 4 vCPUs (AMD EPYC, Intel Xeon).", "r²SCAN relaxation, 128 runs (167 atoms): 525 to 2,650 s each on 16 vCPUs (AMD EPYC, Intel Xeon).", "HSE06 single point, 4 runs (167 atoms): 605 to 1,013 s each on 16 vCPUs (AMD EPYC)."]}